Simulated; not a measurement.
{"material": "amorphous Hf₀.₇Dy₀.₃O₁.₈₅ on 4H-SiC", "family": "amorphous insulators on GaN and silicon carbide", "design": {"channel": "4H-SiC", "host": "Hf", "guest": "Dy", "share": 0.3, "nitrogen": 0}, "what": "one periodic stack of amorphous Hf₀.₇Dy₀.₃O₁.₈₅ and 4H-SiC(0001), with two interfaces", "formula": "Dy10Hf23C120H24O73Si120", "method": "Quenched from the melt with the learned potential PET-MAD, and partly relaxed in r²SCAN (our DFT code) with the channel's inner planes held. The barriers use this stack's line-up, HSE06 edges for the channel, and dielectric-dependent PBE0 edges for the vibrating glass. The channel is two mirrored halves, whose backs are capped with hydrogen and face each other across a gap.", "check_against_measurements": {"summary": "Barriers for holes were compared with 18 photoemission values from three groups, mostly of simple oxides on GaN. A change of insulator within one group's values was 0.63 eV off, against 1.03 eV for predicting no change, but among the metal oxides alone it was hardly better than predicting no change. Barriers for electrons failed the same check (1.6 eV off, no better than no change), and oxynitrides, the interface's own dipole and the other properties are unchecked.", "properties": {"barrier for holes": {"bar": "missed, with an error in a change of 0.63 eV, where 0.5 was allowed and predicting no change gives 1.03", "least_change_taken_as_resolved": "0.65 eV"}}, "failed": {"barrier for electrons": "an error in a change of 1.63 eV, against a bar of 0.50 and 1.60 for predicting no change"}}, "known_limit": "Against 12 measured cases on GaN and SiC, ten of this method's conduction edges were within about 0.8 eV, as often high as low. MgO's was about 3 eV too low, and that of an oxide of Al and Ti 1.5 eV too high. So a change in the barrier for electrons between insulators was no better than predicting none. Where our DFT code holds a lanthanide's 4f shell in the core, it uses pslibrary's PAW files with an added f projector. That projector was set by agreement with VASP, so a repeat in VASP isn't wholly independent.", "caveats": ["The learned potential treated Dy as Y. DFT has Dy with its 4f shell in the core, so the edges leave out any 4f levels.", "By our own rule, a cell is partly crystallised if its cations' strongest Bragg peak is over half a perfect crystal's. Glassy ones have 0.15 to 0.4 of it, and some lie between.", "The hybrid's gaps of these glasses can miss those of real films by about 2 eV either way. Silica's is 9.9 eV against a measured 8.9 (Afanas'ev and Stesmans, 2000), and MgO's barriers on GaN are 2.3 eV for holes and 0.1 for electrons, against a measured 1.2 and 2.8 (Supardan and colleagues, 2019)."], "against_photoemission": "This very pair wasn't compared. In the check's HfO₂ on 4H-SiC, the insulator's conduction edge over the channel's valence edge is 0.23 eV above one group's measured value, and the barrier for holes is 0.57 eV above one group's measured value. This design may miss by another amount.", "quench_ps": 13.8, "partly_crystallised": false, "strongest_bragg_peak_of_the_cations": 0.268, "barriers_ev": {"electrons": 0.943, "holes": 2.02}, "r2scan_gap_at_one_k_point_ev": 2.997, "largest_force_left_ev_angstrom": 0.061, "structure_from_learned_potential": {"lattice_angstrom": [[9.228, 5.328, 0.0], [-9.228, 5.328, 0.0], [0.0, 0.0, 43.87]], "sites_fractional": [["Si", 0.9986, 0.5023, 0.623], ["Si", 0.1616, 0.8303, 0.6265], ["Si", 0.0012, 0.0009, 0.6255], ["Si", 0.1645, 0.3363, 0.6256], ["Si", 0.3333, 0.6714, 0.6264], ["Si", 0.3333, 0.1701, 0.6263], ["Si", 0.5004, 0.4991, 0.6256], ["Si", 0.6618, 0.8338, 0.6247], ["Si", 0.4993, 0.0039, 0.6246], ["Si", 0.6664, 0.3346, 0.6232], ["Si", 0.8303, 0.671, 0.6251], ["Si", 0.832, 0.1644, 0.6232], ["C", 0.1668, 0.6682, 0.6108], ["C", 0.3292, 0.0003, 0.6121], ["C", 0.1665, 0.1688, 0.6113], ["C", 0.3344, 0.5034, 0.6121], ["C", 0.498, 0.8358, 0.6104], ["C", 0.4989, 0.3335, 0.6104], ["C", 0.6636, 0.6675, 0.6107], ["C", 0.8325, 0.9977, 0.6109], ["C", 0.6663, 0.168, 0.6096], ["C", 0.8318, 0.5041, 0.6104], ["C", 0.9987, 0.8338, 0.6108], ["C", 0.998, 0.3344, 0.6098], ["Si", 0.1672, 0.6673, 0.5675], ["Si", 0.332, 0.9999, 0.5681], ["Si", 0.1668, 0.1669, 0.5679], ["Si", 0.3336, 0.5007, 0.5681], ["Si", 0.4993, 0.8333, 0.5674], ["Si", 0.4994, 0.3332, 0.5673], ["Si", 0.6659, 0.6668, 0.5674], ["Si", 0.8333, 0.9992, 0.5674], ["Si", 0.6665, 0.1667, 0.5669], ["Si", 0.833, 0.5011, 0.5671], ["Si", 1.0, 0.8335, 0.5676], ["Si", 0.9998, 0.3335, 0.5671], ["C", 0.1667, 0.5, 0.5531], ["C", 0.3333, 0.8333, 0.5531], ["C", 0.1667, 1.0, 0.5531], ["C", 0.3333, 0.3333, 0.5531], ["C", 0.5, 0.6667, 0.5531], ["C", 0.5, 0.1667, 0.5531], ["C", 0.6667, 0.5, 0.5531], ["C", 0.8333, 0.8333, 0.5531], ["C", 0.6667, 1.0, 0.5531], ["C", 0.8333, 0.3333, 0.5531], ["C", 0.0, 0.6667, 0.5531], ["C", 0.0, 0.1667, 0.5531], ["Si", 0.1667, 0.5, 0.5099], ["Si", 0.3333, 0.8333, 0.5099], ["Si", 0.1667, 1.0, 0.5099], ["Si", 0.3333, 0.3333, 0.5099], ["Si", 0.5, 0.6667, 0.5099], ["Si", 0.5, 0.1667, 0.5099], ["Si", 0.6667, 0.5, 0.5099], ["Si", 0.8333, 0.8333, 0.5099], ["Si", 0.6667, 1.0, 0.5099], ["Si", 0.8333, 0.3333, 0.5099], ["Si", 0.0, 0.6667, 0.5099], ["Si", 0.0, 0.1667, 0.5099], ["C", 0.1667, 0.6667, 0.4955], ["C", 0.3333, 0.0, 0.4955], ["C", 0.1667, 0.1667, 0.4955], ["C", 0.3333, 0.5, 0.4955], ["C", 0.5, 0.8333, 0.4955], ["C", 0.5, 0.3333, 0.4955], ["C", 0.6667, 0.6667, 0.4955], ["C", 0.8333, 0.0, 0.4955], ["C", 0.6667, 0.1667, 0.4955], ["C", 0.8333, 0.5, 0.4955], ["C", 0.0, 0.8333, 0.4955], ["C", 0.0, 0.3333, 0.4955], ["Si", 0.1667, 0.6667, 0.4525], ["Si", 0.3333, 0.0, 0.4525], ["Si", 0.1667, 0.1667, 0.4525], ["Si", 0.3333, 0.5, 0.4525], ["Si", 0.5, 0.8333, 0.4525], ["Si", 0.5, 0.3333, 0.4525], ["Si", 0.6667, 0.6667, 0.4525], ["Si", 0.8333, 0.0, 0.4525], ["Si", 0.6667, 0.1667, 0.4525], ["Si", 0.8333, 0.5, 0.4525], ["Si", 0.0, 0.8333, 0.4525], ["Si", 0.0, 0.3333, 0.4525], ["C", 1.0, 0.5, 0.4383], ["C", 0.1667, 0.8333, 0.4383], ["C", 0.0, 0.0, 0.4383], ["C", 0.1667, 0.3333, 0.4383], ["C", 0.3333, 0.6667, 0.4383], ["C", 0.3333, 0.1667, 0.4383], ["C", 0.5, 0.5, 0.4383], ["C", 0.6667, 0.8333, 0.4383], ["C", 0.5, 1.0, 0.4383], ["C", 0.6667, 0.3333, 0.4383], ["C", 0.8333, 0.6667, 0.4383], ["C", 0.8333, 0.1667, 0.4383], ["Si", 1.0, 0.5, 0.3951], ["Si", 0.1667, 0.8333, 0.3951], ["Si", 0.0, 0.0, 0.3951], ["Si", 0.1667, 0.3333, 0.3951], ["Si", 0.3333, 0.6667, 0.3951], ["Si", 0.3333, 0.1667, 0.3951], ["Si", 0.5, 0.5, 0.3951], ["Si", 0.6667, 0.8333, 0.3951], ["Si", 0.5, 1.0, 0.3951], ["Si", 0.6667, 0.3333, 0.3951], ["Si", 0.8333, 0.6667, 0.3951], ["Si", 0.8333, 0.1667, 0.3951], ["C", 0.1667, 0.6667, 0.3807], ["C", 0.3333, 0.0, 0.3807], ["C", 0.1667, 0.1667, 0.3807], ["C", 0.3333, 0.5, 0.3807], ["C", 0.5, 0.8333, 0.3807], ["C", 0.5, 0.3333, 0.3807], ["C", 0.6667, 0.6667, 0.3807], ["C", 0.8333, 0.0, 0.3807], ["C", 0.6667, 0.1667, 0.3807], ["C", 0.8333, 0.5, 0.3807], ["C", 0.0, 0.8333, 0.3807], ["C", 0.0, 0.3333, 0.3807], ["H", 0.1667, 0.6667, 0.3563], ["H", 0.3333, 0.0, 0.3563], ["H", 0.1667, 0.1667, 0.3563], ["H", 0.3333, 0.5, 0.3563], ["H", 0.5, 0.8333, 0.3563], ["H", 0.5, 0.3333, 0.3563], ["H", 0.6667, 0.6667, 0.3563], ["H", 0.8333, 0.0, 0.3563], ["H", 0.6667, 0.1667, 0.3563], ["H", 0.8333, 0.5, 0.3563], ["H", 0.0, 0.8333, 0.3563], ["H", 0.0, 0.3333, 0.3563], ["Si", 0.9986, 0.5016, 0.9994], ["Si", 0.1687, 0.8345, 0.0002], ["Si", 0.9995, 0.0011, 0.0008], ["Si", 0.1645, 0.3371, 0.9971], ["Si", 0.3329, 0.6675, 0.9996], ["Si", 0.3315, 0.1693, 0.9995], ["Si", 0.5019, 0.5003, 0.0008], ["Si", 0.6649, 0.8316, 0.9998], ["Si", 0.4992, 0.9983, 0.0003], ["Si", 0.6626, 0.3309, 0.9986], ["Si", 0.8329, 0.6695, 0.9989], ["Si", 0.8331, 0.1723, 0.0003], ["C", 0.1659, 0.6671, 0.0141], ["C", 0.3333, 0.0023, 0.0141], ["C", 0.1654, 0.1701, 0.0131], ["C", 0.3324, 0.4999, 0.0132], ["C", 0.4999, 0.8327, 0.0142], ["C", 0.4986, 0.3325, 0.0144], ["C", 0.6678, 0.6685, 0.0146], ["C", 0.8318, 0.0019, 0.0135], ["C", 0.6655, 0.167, 0.0142], ["C", 0.8303, 0.5003, 0.0127], ["C", 0.0008, 0.8345, 0.014], ["C", 0.0004, 0.3361, 0.0139], ["Si", 0.1665, 0.6667, 0.0572], ["Si", 0.3334, 0.0007, 0.0573], ["Si", 0.1667, 0.1678, 0.0569], ["Si", 0.3327, 0.4997, 0.0568], ["Si", 0.5, 0.833, 0.0573], ["Si", 0.4998, 0.3329, 0.0573], ["Si", 0.6671, 0.667, 0.0574], ["Si", 0.8328, 0.0003, 0.0572], ["Si", 0.6665, 0.1669, 0.0573], ["Si", 0.8325, 0.4999, 0.0566], ["Si", 0.0001, 0.8332, 0.0573], ["Si", 0.0006, 0.334, 0.0571], ["C", 0.1667, 0.5, 0.0716], ["C", 0.3333, 0.8333, 0.0716], ["C", 0.1667, 1.0, 0.0716], ["C", 0.3333, 0.3333, 0.0716], ["C", 0.5, 0.6667, 0.0716], ["C", 0.5, 0.1667, 0.0716], ["C", 0.6667, 0.5, 0.0716], ["C", 0.8333, 0.8333, 0.0716], ["C", 0.6667, 1.0, 0.0716], ["C", 0.8333, 0.3333, 0.0716], ["C", 0.0, 0.6667, 0.0716], ["C", 0.0, 0.1667, 0.0716], ["Si", 0.1667, 0.5, 0.1148], ["Si", 0.3333, 0.8333, 0.1148], ["Si", 0.1667, 1.0, 0.1148], ["Si", 0.3333, 0.3333, 0.1148], ["Si", 0.5, 0.6667, 0.1148], ["Si", 0.5, 0.1667, 0.1148], ["Si", 0.6667, 0.5, 0.1148], ["Si", 0.8333, 0.8333, 0.1148], ["Si", 0.6667, 1.0, 0.1148], ["Si", 0.8333, 0.3333, 0.1148], ["Si", 0.0, 0.6667, 0.1148], ["Si", 0.0, 0.1667, 0.1148], ["C", 0.1667, 0.6667, 0.1292], ["C", 0.3333, 0.0, 0.1292], ["C", 0.1667, 0.1667, 0.1292], ["C", 0.3333, 0.5, 0.1292], ["C", 0.5, 0.8333, 0.1292], ["C", 0.5, 0.3333, 0.1292], ["C", 0.6667, 0.6667, 0.1292], ["C", 0.8333, 0.0, 0.1292], ["C", 0.6667, 0.1667, 0.1292], ["C", 0.8333, 0.5, 0.1292], ["C", 0.0, 0.8333, 0.1292], ["C", 0.0, 0.3333, 0.1292], ["Si", 0.1667, 0.6667, 0.1722], ["Si", 0.3333, 0.0, 0.1722], ["Si", 0.1667, 0.1667, 0.1722], ["Si", 0.3333, 0.5, 0.1722], ["Si", 0.5, 0.8333, 0.1722], ["Si", 0.5, 0.3333, 0.1722], ["Si", 0.6667, 0.6667, 0.1722], ["Si", 0.8333, 0.0, 0.1722], ["Si", 0.6667, 0.1667, 0.1722], ["Si", 0.8333, 0.5, 0.1722], ["Si", 0.0, 0.8333, 0.1722], ["Si", 0.0, 0.3333, 0.1722], ["C", 1.0, 0.5, 0.1864], ["C", 0.1667, 0.8333, 0.1864], ["C", 0.0, 0.0, 0.1864], ["C", 0.1667, 0.3333, 0.1864], ["C", 0.3333, 0.6667, 0.1864], ["C", 0.3333, 0.1667, 0.1864], ["C", 0.5, 0.5, 0.1864], ["C", 0.6667, 0.8333, 0.1864], ["C", 0.5, 1.0, 0.1864], ["C", 0.6667, 0.3333, 0.1864], ["C", 0.8333, 0.6667, 0.1864], ["C", 0.8333, 0.1667, 0.1864], ["Si", 1.0, 0.5, 0.2296], ["Si", 0.1667, 0.8333, 0.2296], ["Si", 0.0, 0.0, 0.2296], ["Si", 0.1667, 0.3333, 0.2296], ["Si", 0.3333, 0.6667, 0.2296], ["Si", 0.3333, 0.1667, 0.2296], ["Si", 0.5, 0.5, 0.2296], ["Si", 0.6667, 0.8333, 0.2296], ["Si", 0.5, 1.0, 0.2296], ["Si", 0.6667, 0.3333, 0.2296], ["Si", 0.8333, 0.6667, 0.2296], ["Si", 0.8333, 0.1667, 0.2296], ["C", 0.1667, 0.6667, 0.244], ["C", 0.3333, 0.0, 0.244], ["C", 0.1667, 0.1667, 0.244], ["C", 0.3333, 0.5, 0.244], ["C", 0.5, 0.8333, 0.244], ["C", 0.5, 0.3333, 0.244], ["C", 0.6667, 0.6667, 0.244], ["C", 0.8333, 0.0, 0.244], ["C", 0.6667, 0.1667, 0.244], ["C", 0.8333, 0.5, 0.244], ["C", 0.0, 0.8333, 0.244], ["C", 0.0, 0.3333, 0.244], ["H", 0.1667, 0.6667, 0.2683], ["H", 0.3333, 0.0, 0.2683], ["H", 0.1667, 0.1667, 0.2683], ["H", 0.3333, 0.5, 0.2683], ["H", 0.5, 0.8333, 0.2683], ["H", 0.5, 0.3333, 0.2683], ["H", 0.6667, 0.6667, 0.2683], ["H", 0.8333, 0.0, 0.2683], ["H", 0.6667, 0.1667, 0.2683], ["H", 0.8333, 0.5, 0.2683], ["H", 0.0, 0.8333, 0.2683], ["H", 0.0, 0.3333, 0.2683], ["O", 0.0811, 0.7253, 0.9091], ["Hf", 0.499, 0.8711, 0.6927], ["O", 0.6476, 0.395, 0.841], ["O", 0.1706, 0.8339, 0.9624], ["O", 0.5197, 0.4955, 0.6635], ["O", 0.8808, 0.4156, 0.8918], ["O", 0.6239, 0.8493, 0.7773], ["Hf", 0.8172, 0.9738, 0.7527], ["O", 0.5048, 0.009, 0.6616], ["O", 0.4998, 0.4923, 0.7836], ["O", 0.1084, 0.7999, 0.851], ["O", 0.0323, 0.3504, 0.8056], ["O", 0.3574, 0.3365, 0.718], ["O", 0.483, 0.0216, 0.7781], ["Hf", 0.8497, 0.323, 0.6841], ["O", 0.7007, 0.9586, 0.9024], ["O", 0.332, 0.8328, 0.7193], ["Hf", 0.0179, 0.8455, 0.9333], ["Hf", 0.129, 0.5989, 0.7996], ["O", 0.4481, 0.1663, 0.7305], ["O", 0.1558, 0.3395, 0.9594], ["O", 0.6331, 0.1732, 0.9023], ["Dy", 0.2494, 0.2722, 0.9192], ["O", 0.0109, 0.9974, 0.6632], ["O", 0.9313, 0.4657, 0.7701], ["Dy", 0.265, 0.9479, 0.7534], ["O", 0.7127, 0.5474, 0.9051], ["O", 0.5045, 0.6983, 0.7155], ["O", 0.1381, 0.9892, 0.7194], ["O", 0.5191, 0.5041, 0.9641], ["O", 0.4365, 0.9905, 0.8444], ["O", 0.3329, 0.1742, 0.9615], ["O", 0.9717, 0.659, 0.7186], ["O", 0.7951, 0.6464, 0.7837], ["Hf", 0.4826, 0.1454, 0.9371], ["Dy", 0.8387, 0.9332, 0.8658], ["O", 0.1932, 0.5817, 0.8456], ["O", 0.9478, 0.997, 0.786], ["Hf", 0.0341, 0.3337, 0.757], ["O", 0.142, 0.0282, 0.9097], ["Dy", 0.4254, 0.6325, 0.7627], ["O", 0.9428, 0.5418, 0.8284], ["O", 0.2416, 0.3328, 0.8641], ["O", 0.676, 0.9811, 0.8432], ["Hf", 0.6608, 0.3674, 0.8859], ["Hf", 0.9986, 0.8339, 0.6933], ["O", 0.7935, 0.7444, 0.8404], ["Hf", 0.6335, 0.6391, 0.9314], ["Hf", 0.5205, 0.9112, 0.8094], ["O", 0.0116, 0.3947, 0.7133], ["Hf", 0.2722, 0.7469, 0.9273], ["O", 0.1608, 0.5307, 0.9063], ["O", 0.838, 0.1797, 0.962], ["O", 0.8227, 0.6877, 0.6629], ["O", 0.9851, 0.1887, 0.912], ["Hf", 0.3967, 0.2996, 0.7623], ["O", 0.997, 0.4962, 0.9621], ["O", 0.7211, 0.3269, 0.7171], ["Dy", 0.146, 0.1894, 0.6963], ["O", 0.8012, 0.1711, 0.7713], ["O", 0.3329, 0.6773, 0.9626], ["O", 0.6723, 0.3343, 0.661], ["O", 0.1379, 0.8101, 0.664], ["Hf", 0.6503, 0.6725, 0.6924], ["O", 0.9791, 0.15, 0.7313], ["O", 0.9895, 0.5008, 0.6607], ["O", 0.3341, 0.6901, 0.6639], ["O", 0.0583, 0.0273, 0.8447], ["O", 0.6443, 0.3072, 0.9615], ["O", 0.3474, 0.1899, 0.664], ["Dy", 0.2474, 0.0092, 0.8684], ["O", 0.3654, 0.9596, 0.9088], ["O", 0.4916, 0.9931, 0.9631], ["O", 0.671, 0.8299, 0.9617], ["O", 0.4982, 0.6045, 0.8403], ["O", 0.8408, 0.8373, 0.9129], ["Hf", 0.0473, 0.6031, 0.8695], ["O", 0.1229, 0.7727, 0.7838], ["Hf", 0.6415, 0.5652, 0.8202], ["Hf", 0.8334, 0.0148, 0.9371], ["O", 0.9924, 0.9951, 0.9628], ["O", 0.6426, 0.8236, 0.6625], ["O", 0.4049, 0.7596, 0.8915], ["O", 0.4457, 0.2569, 0.9012], ["O", 0.6565, 0.0185, 0.7205], ["Hf", 0.6283, 0.1566, 0.7477], ["O", 0.28, 0.1305, 0.7885], ["O", 0.8365, 0.6861, 0.9614], ["O", 0.4436, 0.5344, 0.9086], ["O", 0.193, 0.5577, 0.7557], ["O", 0.1562, 0.3371, 0.6621], ["Hf", 0.5409, 0.9728, 0.8815], ["O", 0.6438, 0.3371, 0.7741], ["O", 0.6414, 0.512, 0.7191], ["O", 0.2199, 0.3293, 0.7693], ["Dy", 0.1551, 0.6238, 0.7006], ["Hf", 0.5139, 0.3165, 0.6943], ["Hf", 0.9851, 0.3696, 0.9277], ["O", 0.8194, 0.8282, 0.7185], ["Dy", 0.1449, 0.2219, 0.8166], ["O", 0.8282, 0.1596, 0.6605], ["Hf", 0.8048, 0.5319, 0.7492], ["Dy", 0.8019, 0.3316, 0.8093], ["O", 0.3534, 0.7224, 0.8003], ["Hf", 0.3435, 0.5487, 0.8706], ["Dy", 0.9864, 0.8324, 0.8109]]}, "structure_after_r2scan": {"lattice_angstrom": [[9.228, 5.328, 0.0], [-9.228, 5.328, 0.0], [0.0, 0.0, 43.87]], "sites_fractional": [["Si", 0.9996, 0.5015, 0.6231], ["Si", 0.163, 0.8295, 0.6264], ["Si", 0.0027, 0.0005, 0.6256], ["Si", 0.1656, 0.3358, 0.6256], ["Si", 0.3342, 0.6704, 0.6263], ["Si", 0.3346, 0.1696, 0.6263], ["Si", 0.5019, 0.4984, 0.6257], ["Si", 0.6629, 0.833, 0.6247], ["Si", 0.5003, 0.0028, 0.6247], ["Si", 0.6676, 0.3335, 0.6233], ["Si", 0.8318, 0.6707, 0.6251], ["Si", 0.833, 0.1638, 0.6233], ["C", 0.1675, 0.6672, 0.6108], ["C", 0.3305, 0.9997, 0.6122], ["C", 0.1677, 0.1685, 0.6114], ["C", 0.3356, 0.5026, 0.6122], ["C", 0.4991, 0.8352, 0.6104], ["C", 0.5003, 0.333, 0.6105], ["C", 0.6648, 0.667, 0.6107], ["C", 0.8337, 0.9973, 0.611], ["C", 0.6671, 0.1671, 0.6097], ["C", 0.8328, 0.5035, 0.6105], ["C", 0.0001, 0.8336, 0.6108], ["C", 0.999, 0.3338, 0.6099], ["Si", 0.1672, 0.667, 0.5675], ["Si", 0.3322, 0.9997, 0.5681], ["Si", 0.167, 0.1668, 0.5679], ["Si", 0.334, 0.5007, 0.5682], ["Si", 0.4996, 0.8333, 0.5675], ["Si", 0.4996, 0.333, 0.5674], ["Si", 0.6661, 0.6666, 0.5675], ["Si", 0.8334, 0.9991, 0.5675], ["Si", 0.6665, 0.1665, 0.567], ["Si", 0.8331, 0.5009, 0.5672], ["Si", 0.0002, 0.8334, 0.5676], ["Si", 1.0, 0.3333, 0.5671], ["C", 0.1667, 0.5, 0.5531], ["C", 0.3333, 0.8333, 0.5531], ["C", 0.1667, 1.0, 0.5531], ["C", 0.3333, 0.3333, 0.5531], ["C", 0.5, 0.6667, 0.5531], ["C", 0.5, 0.1667, 0.5531], ["C", 0.6667, 0.5, 0.5531], ["C", 0.8333, 0.8333, 0.5531], ["C", 0.6667, 1.0, 0.5531], ["C", 0.8333, 0.3333, 0.5531], ["C", 0.0, 0.6667, 0.5531], ["C", 0.0, 0.1667, 0.5531], ["Si", 0.1667, 0.5, 0.5099], ["Si", 0.3333, 0.8333, 0.5099], ["Si", 0.1667, 1.0, 0.5099], ["Si", 0.3333, 0.3333, 0.5099], ["Si", 0.5, 0.6667, 0.5099], ["Si", 0.5, 0.1667, 0.5099], ["Si", 0.6667, 0.5, 0.5099], ["Si", 0.8333, 0.8333, 0.5099], ["Si", 0.6667, 1.0, 0.5099], ["Si", 0.8333, 0.3333, 0.5099], ["Si", 0.0, 0.6667, 0.5099], ["Si", 0.0, 0.1667, 0.5099], ["C", 0.1667, 0.6667, 0.4955], ["C", 0.3333, 0.0, 0.4955], ["C", 0.1667, 0.1667, 0.4955], ["C", 0.3333, 0.5, 0.4955], ["C", 0.5, 0.8333, 0.4955], ["C", 0.5, 0.3333, 0.4955], ["C", 0.6667, 0.6667, 0.4955], ["C", 0.8333, 0.0, 0.4955], ["C", 0.6667, 0.1667, 0.4955], ["C", 0.8333, 0.5, 0.4955], ["C", 0.0, 0.8333, 0.4955], ["C", 0.0, 0.3333, 0.4955], ["Si", 0.1667, 0.6667, 0.4525], ["Si", 0.3333, 0.0, 0.4525], ["Si", 0.1667, 0.1667, 0.4525], ["Si", 0.3333, 0.5, 0.4525], ["Si", 0.5, 0.8333, 0.4525], ["Si", 0.5, 0.3333, 0.4525], ["Si", 0.6667, 0.6667, 0.4525], ["Si", 0.8333, 0.0, 0.4525], ["Si", 0.6667, 0.1667, 0.4525], ["Si", 0.8333, 0.5, 0.4525], ["Si", 0.0, 0.8333, 0.4525], ["Si", 0.0, 0.3333, 0.4525], ["C", 1.0, 0.5, 0.4383], ["C", 0.1667, 0.8333, 0.4383], ["C", 0.0, 0.0, 0.4383], ["C", 0.1667, 0.3333, 0.4383], ["C", 0.3333, 0.6667, 0.4383], ["C", 0.3333, 0.1667, 0.4383], ["C", 0.5, 0.5, 0.4383], ["C", 0.6667, 0.8333, 0.4383], ["C", 0.5, 1.0, 0.4383], ["C", 0.6667, 0.3333, 0.4383], ["C", 0.8333, 0.6667, 0.4383], ["C", 0.8333, 0.1667, 0.4383], ["Si", 1.0, 0.5, 0.3951], ["Si", 0.1667, 0.8333, 0.3951], ["Si", 0.0, 0.0, 0.3951], ["Si", 0.1667, 0.3333, 0.3951], ["Si", 0.3333, 0.6667, 0.3951], ["Si", 0.3333, 0.1667, 0.3951], ["Si", 0.5, 0.5, 0.3951], ["Si", 0.6667, 0.8333, 0.3951], ["Si", 0.5, 1.0, 0.3951], ["Si", 0.6667, 0.3333, 0.3951], ["Si", 0.8333, 0.6667, 0.3951], ["Si", 0.8333, 0.1667, 0.3951], ["C", 0.1667, 0.6667, 0.3807], ["C", 0.3333, 0.0, 0.3807], ["C", 0.1667, 0.1667, 0.3807], ["C", 0.3333, 0.5, 0.3807], ["C", 0.5, 0.8333, 0.3807], ["C", 0.5, 0.3333, 0.3807], ["C", 0.6667, 0.6667, 0.3807], ["C", 0.8333, 0.0, 0.3807], ["C", 0.6667, 0.1667, 0.3807], ["C", 0.8333, 0.5, 0.3807], ["C", 0.0, 0.8333, 0.3807], ["C", 0.0, 0.3333, 0.3807], ["H", 0.1667, 0.6667, 0.3563], ["H", 0.3333, 0.0, 0.3563], ["H", 0.1667, 0.1667, 0.3563], ["H", 0.3333, 0.5, 0.3563], ["H", 0.5, 0.8333, 0.3563], ["H", 0.5, 0.3333, 0.3563], ["H", 0.6667, 0.6667, 0.3563], ["H", 0.8333, 0.0, 0.3563], ["H", 0.6667, 0.1667, 0.3563], ["H", 0.8333, 0.5, 0.3563], ["H", 0.0, 0.8333, 0.3563], ["H", 0.0, 0.3333, 0.3563], ["Si", 0.9989, 0.4987, 0.9993], ["Si", 0.1692, 0.8321, 0.0003], ["Si", 0.0003, 0.9985, 0.0006], ["Si", 0.1652, 0.3344, 0.9972], ["Si", 0.3335, 0.6654, 0.9998], ["Si", 0.3324, 0.1673, 0.9994], ["Si", 0.5023, 0.4985, 0.0009], ["Si", 0.6652, 0.8293, 1.0], ["Si", 0.4996, 0.9962, 0.0006], ["Si", 0.6627, 0.3284, 0.9986], ["Si", 0.8331, 0.6668, 0.9991], ["Si", 0.8333, 0.1692, 0.0003], ["C", 0.1661, 0.6648, 0.0141], ["C", 0.3337, 0.0004, 0.0141], ["C", 0.166, 0.1677, 0.013], ["C", 0.3329, 0.498, 0.0132], ["C", 0.5003, 0.8309, 0.0143], ["C", 0.499, 0.3308, 0.0144], ["C", 0.668, 0.6665, 0.0147], ["C", 0.8326, 0.9997, 0.0135], ["C", 0.6662, 0.165, 0.0142], ["C", 0.831, 0.4981, 0.0126], ["C", 0.0013, 0.8323, 0.014], ["C", 0.0006, 0.3337, 0.0139], ["Si", 0.1663, 0.666, 0.0572], ["Si", 0.3333, 0.0003, 0.0572], ["Si", 0.1668, 0.1673, 0.0568], ["Si", 0.3327, 0.4992, 0.0568], ["Si", 0.5001, 0.8326, 0.0573], ["Si", 0.4999, 0.3325, 0.0572], ["Si", 0.667, 0.6667, 0.0574], ["Si", 0.8329, 0.9999, 0.0571], ["Si", 0.6666, 0.1665, 0.0572], ["Si", 0.8325, 0.4994, 0.0566], ["Si", 0.0002, 0.8329, 0.0572], ["Si", 0.0004, 0.3335, 0.057], ["C", 0.1667, 0.5, 0.0716], ["C", 0.3333, 0.8333, 0.0716], ["C", 0.1667, 1.0, 0.0716], ["C", 0.3333, 0.3333, 0.0716], ["C", 0.5, 0.6667, 0.0716], ["C", 0.5, 0.1667, 0.0716], ["C", 0.6667, 0.5, 0.0716], ["C", 0.8333, 0.8333, 0.0716], ["C", 0.6667, 1.0, 0.0716], ["C", 0.8333, 0.3333, 0.0716], ["C", 0.0, 0.6667, 0.0716], ["C", 0.0, 0.1667, 0.0716], ["Si", 0.1667, 0.5, 0.1148], ["Si", 0.3333, 0.8333, 0.1148], ["Si", 0.1667, 1.0, 0.1148], ["Si", 0.3333, 0.3333, 0.1148], ["Si", 0.5, 0.6667, 0.1148], ["Si", 0.5, 0.1667, 0.1148], ["Si", 0.6667, 0.5, 0.1148], ["Si", 0.8333, 0.8333, 0.1148], ["Si", 0.6667, 1.0, 0.1148], ["Si", 0.8333, 0.3333, 0.1148], ["Si", 0.0, 0.6667, 0.1148], ["Si", 0.0, 0.1667, 0.1148], ["C", 0.1667, 0.6667, 0.1292], ["C", 0.3333, 0.0, 0.1292], ["C", 0.1667, 0.1667, 0.1292], ["C", 0.3333, 0.5, 0.1292], ["C", 0.5, 0.8333, 0.1292], ["C", 0.5, 0.3333, 0.1292], ["C", 0.6667, 0.6667, 0.1292], ["C", 0.8333, 0.0, 0.1292], ["C", 0.6667, 0.1667, 0.1292], ["C", 0.8333, 0.5, 0.1292], ["C", 0.0, 0.8333, 0.1292], ["C", 0.0, 0.3333, 0.1292], ["Si", 0.1667, 0.6667, 0.1722], ["Si", 0.3333, 0.0, 0.1722], ["Si", 0.1667, 0.1667, 0.1722], ["Si", 0.3333, 0.5, 0.1722], ["Si", 0.5, 0.8333, 0.1722], ["Si", 0.5, 0.3333, 0.1722], ["Si", 0.6667, 0.6667, 0.1722], ["Si", 0.8333, 0.0, 0.1722], ["Si", 0.6667, 0.1667, 0.1722], ["Si", 0.8333, 0.5, 0.1722], ["Si", 0.0, 0.8333, 0.1722], ["Si", 0.0, 0.3333, 0.1722], ["C", 1.0, 0.5, 0.1864], ["C", 0.1667, 0.8333, 0.1864], ["C", 0.0, 0.0, 0.1864], ["C", 0.1667, 0.3333, 0.1864], ["C", 0.3333, 0.6667, 0.1864], ["C", 0.3333, 0.1667, 0.1864], ["C", 0.5, 0.5, 0.1864], ["C", 0.6667, 0.8333, 0.1864], ["C", 0.5, 1.0, 0.1864], ["C", 0.6667, 0.3333, 0.1864], ["C", 0.8333, 0.6667, 0.1864], ["C", 0.8333, 0.1667, 0.1864], ["Si", 1.0, 0.5, 0.2296], ["Si", 0.1667, 0.8333, 0.2296], ["Si", 0.0, 0.0, 0.2296], ["Si", 0.1667, 0.3333, 0.2296], ["Si", 0.3333, 0.6667, 0.2296], ["Si", 0.3333, 0.1667, 0.2296], ["Si", 0.5, 0.5, 0.2296], ["Si", 0.6667, 0.8333, 0.2296], ["Si", 0.5, 1.0, 0.2296], ["Si", 0.6667, 0.3333, 0.2296], ["Si", 0.8333, 0.6667, 0.2296], ["Si", 0.8333, 0.1667, 0.2296], ["C", 0.1667, 0.6667, 0.244], ["C", 0.3333, 0.0, 0.244], ["C", 0.1667, 0.1667, 0.244], ["C", 0.3333, 0.5, 0.244], ["C", 0.5, 0.8333, 0.244], ["C", 0.5, 0.3333, 0.244], ["C", 0.6667, 0.6667, 0.244], ["C", 0.8333, 0.0, 0.244], ["C", 0.6667, 0.1667, 0.244], ["C", 0.8333, 0.5, 0.244], ["C", 0.0, 0.8333, 0.244], ["C", 0.0, 0.3333, 0.244], ["H", 0.1667, 0.6667, 0.2683], ["H", 0.3333, 0.0, 0.2683], ["H", 0.1667, 0.1667, 0.2683], ["H", 0.3333, 0.5, 0.2683], ["H", 0.5, 0.8333, 0.2683], ["H", 0.5, 0.3333, 0.2683], ["H", 0.6667, 0.6667, 0.2683], ["H", 0.8333, 0.0, 0.2683], ["H", 0.6667, 0.1667, 0.2683], ["H", 0.8333, 0.5, 0.2683], ["H", 0.0, 0.8333, 0.2683], ["H", 0.0, 0.3333, 0.2683], ["O", 0.0814, 0.716, 0.9095], ["Hf", 0.5037, 0.8702, 0.6926], ["O", 0.6577, 0.3909, 0.8411], ["O", 0.1708, 0.8297, 0.9625], ["O", 0.5234, 0.4943, 0.6635], ["O", 0.884, 0.4106, 0.8911], ["O", 0.6311, 0.8462, 0.7771], ["Hf", 0.825, 0.9719, 0.753], ["O", 0.5066, 0.0069, 0.6618], ["O", 0.5088, 0.4889, 0.7835], ["O", 0.1172, 0.798, 0.8519], ["O", 0.0384, 0.3469, 0.8055], ["O", 0.3611, 0.3347, 0.7179], ["O", 0.4875, 0.0158, 0.7777], ["Hf", 0.8539, 0.3224, 0.6841], ["O", 0.7021, 0.9498, 0.9025], ["O", 0.3361, 0.8312, 0.7193], ["Hf", 0.0187, 0.8376, 0.9334], ["Hf", 0.1393, 0.5982, 0.7995], ["O", 0.4545, 0.1669, 0.7311], ["O", 0.1558, 0.334, 0.9595], ["O", 0.6362, 0.1663, 0.9026], ["Dy", 0.2491, 0.2643, 0.9196], ["O", 0.0145, 0.997, 0.6632], ["O", 0.9397, 0.4648, 0.7701], ["Dy", 0.2708, 0.9459, 0.7529], ["O", 0.7106, 0.5359, 0.9063], ["O", 0.5079, 0.6964, 0.7152], ["O", 0.1438, 0.9889, 0.7191], ["O", 0.5198, 0.5017, 0.9642], ["O", 0.4434, 0.9875, 0.8442], ["O", 0.3344, 0.1703, 0.9613], ["O", 0.979, 0.6594, 0.7188], ["O", 0.8042, 0.6432, 0.7838], ["Hf", 0.4843, 0.14, 0.9372], ["Dy", 0.8448, 0.9277, 0.8662], ["O", 0.1994, 0.5761, 0.8457], ["O", 0.9548, 0.9922, 0.7861], ["Hf", 0.0409, 0.3327, 0.757], ["O", 0.1434, 0.0202, 0.9096], ["Dy", 0.4342, 0.6293, 0.7624], ["O", 0.9525, 0.5437, 0.8277], ["O", 0.2423, 0.3235, 0.8641], ["O", 0.6796, 0.9709, 0.8433], ["Hf", 0.6638, 0.3602, 0.8861], ["Hf", 0.0036, 0.8336, 0.6931], ["O", 0.8001, 0.738, 0.8408], ["Hf", 0.6343, 0.634, 0.9317], ["Hf", 0.5267, 0.9073, 0.8093], ["O", 0.0162, 0.3922, 0.7133], ["Hf", 0.2731, 0.7396, 0.9273], ["O", 0.1632, 0.5231, 0.9064], ["O", 0.8383, 0.1734, 0.962], ["O", 0.8263, 0.6878, 0.663], ["O", 0.9869, 0.182, 0.9119], ["Hf", 0.4002, 0.2967, 0.7623], ["O", 0.9986, 0.4914, 0.9619], ["O", 0.7276, 0.3259, 0.7176], ["Dy", 0.1498, 0.1887, 0.6959], ["O", 0.8072, 0.1674, 0.7716], ["O", 0.3342, 0.673, 0.9627], ["O", 0.6747, 0.332, 0.6612], ["O", 0.1407, 0.8082, 0.6639], ["Hf", 0.6542, 0.6707, 0.6923], ["O", 0.986, 0.1483, 0.7317], ["O", 0.9917, 0.4994, 0.6609], ["O", 0.336, 0.6891, 0.6639], ["O", 0.0634, 0.0209, 0.8446], ["O", 0.6437, 0.3026, 0.9616], ["O", 0.3488, 0.1893, 0.6641], ["Dy", 0.2559, 0.0119, 0.8684], ["O", 0.3679, 0.9522, 0.9088], ["O", 0.4923, 0.9897, 0.9633], ["O", 0.6728, 0.8268, 0.9619], ["O", 0.5043, 0.5912, 0.8411], ["O", 0.8418, 0.8299, 0.9128], ["Hf", 0.0536, 0.5988, 0.8693], ["O", 0.1355, 0.7732, 0.7844], ["Hf", 0.6504, 0.559, 0.8202], ["Hf", 0.8351, 0.0094, 0.9373], ["O", 0.994, 0.9902, 0.9626], ["O", 0.6446, 0.8213, 0.6626], ["O", 0.4069, 0.7513, 0.8915], ["O", 0.4447, 0.2458, 0.9003], ["O", 0.6615, 0.0181, 0.7203], ["Hf", 0.6347, 0.1547, 0.7481], ["O", 0.2873, 0.1294, 0.7891], ["O", 0.8366, 0.6822, 0.9616], ["O", 0.4433, 0.5244, 0.9088], ["O", 0.2018, 0.5563, 0.7556], ["O", 0.1579, 0.3369, 0.6621], ["Hf", 0.543, 0.9645, 0.8816], ["O", 0.6552, 0.335, 0.7746], ["O", 0.6457, 0.51, 0.7191], ["O", 0.2272, 0.3284, 0.7694], ["Dy", 0.1598, 0.6224, 0.7002], ["Hf", 0.5169, 0.3144, 0.6941], ["Hf", 0.9874, 0.3638, 0.9279], ["O", 0.824, 0.8266, 0.7186], ["Dy", 0.1485, 0.2151, 0.8164], ["O", 0.8305, 0.1592, 0.6606], ["Hf", 0.8106, 0.5281, 0.7489], ["Dy", 0.811, 0.3302, 0.8095], ["O", 0.3636, 0.7154, 0.8009], ["Hf", 0.3476, 0.5395, 0.8705], ["Dy", 0.9941, 0.827, 0.8116]]}, "definitions": "The barrier for holes is the channel's valence edge less the insulator's, and that for electrons is the insulator's conduction edge less the channel's. By our own rule, the glass's valence edge passes over one filled level for every 20 anions, which in oxides usually puts it 0.2 to 0.7 eV under the highest, and with nitrogen can put it further. Its conduction edge passes over up to as many empty levels that are spread over fewer than ten atoms.", "run_times": ["r²SCAN and HSE06 on the channel's crystal in our DFT code (8 atoms): 8 s on 16 vCPUs (Intel Xeon).", "melt, quench and vibrations of the glass with PET-MAD, 6 runs (97 atoms): 1,526 to 1,654 s each on 4 vCPUs (AMD EPYC).", "r²SCAN relaxation of the glass in our DFT code, 6 runs (97 atoms): 229 to 455 s each on 16 vCPUs (Intel Xeon).", "levels of the glass in our DFT code, once with HSE06 and twice with dielectric-dependent PBE0, 6 runs (97 atoms): 571 to 974 s each on 16 vCPUs (Intel Xeon).", "melt and quench of the insulator on the channel with PET-MAD, 10 runs (274 atoms): 1,124 to 3,062 s each on 16 vCPUs (AMD EPYC).", "r²SCAN relaxation of the stack in our DFT code, 10 runs (370 atoms): 253 to 727 s each on 16 vCPUs (Intel Xeon)."]}